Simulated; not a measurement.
{"formula": "SmCuP2", "space_group": "I4/mmm", "property": "surface energy and work function", "of": {"face": "(1 0 1)", "terminations": ["P, with P at 0.65 Å and Cu at 0.92 Å beneath it as cut", "P, with Cu at 0.27 Å beneath it as cut"]}, "method": {"name": "r²SCAN on a slab", "program": "our DFT code", "known_error": "In our r²SCAN tests, work functions were 0.2 eV too low on average and up to 0.7 (37 faces of 16 crystals), and five elements' mean surface energies within 21% of measurement; compounds' are untested."}, "notes": ["The surface stress is rough: in our test on one face of a metal, it went from 0.8 to 1.9 N/m with the mesh and the thickness.", "The cut breaks 15.8 Sm–P (2.92 to 2.98 Å), 5.3 Cu–Cu (2.66 Å), 5.3 Cu–P (2.38 Å), 5.3 P–P (2.66 Å), 5.3 Sm–Cu (3.26 Å) and 5.3 Sm–Sm (3.77 Å) bonds per nm², for the two new faces together.", "The slab's two sides differ, so its energy and stress are their means, and any pair of numbers is in the order of the terminations.", "The slab is bare and stoichiometric. A learned potential (PET-OMat) chose its cut and starting positions, from which r²SCAN relaxed it, with its middle held. A reconstruction may have been missed, and no other thickness was tried.", "The remaining notes are on the crystal's structure and ground state.", "A real form can lie above another if it is made at high pressure or temperature. DFT can also misrank two forms, as r²SCAN puts rutile above anatase, and hcp Co above bcc.", "Sm is calculated as trivalent, with its 4f electrons held in the core, so their moment and levels are left out. Its PAW file is pslibrary's, regenerated with an added f projector that was set by agreement with VASP."], "caution": "Some of these results are doubtful; see the notes after them.", "structure": {"cell": {"a": 3.766, "c": 19.848}, "sites": [["Sm", "4e", 0, 0, 0.116], ["Cu", "4d", 0, 0.5, 0.25], ["P", "4c", 0, 0.5, 0], ["P", "4e", 0, 0, 0.3232]], "relaxed_in": "r²SCAN", "starting_structure": "a calculated one from the Materials Project", "slab": {"atoms": 24, "thickness_A": 11.1, "surface_cell": {"a": 3.77, "b": 10.28, "gamma": 100.6}}}, "values": {"mean_surface_energy_J_per_m2": 1.25, "work_function_eV": [5.01, 4.03], "mean_tensile_surface_stress_averaged_over_directions_N_per_m": 0.8, "outer_atoms_move_out_from_slab_middle_A": [{"P": -0.15}, {"P": 0.08}]}, "ground_state": {"method": "r²SCAN", "program": "our DFT code", "energy_above_hull_meV_per_atom": 37, "magnetic_order_without_4f_moments": "none"}, "notes_on_the_results": {"notes": ["Relaxed in a learned potential, the crystal itself gains a little by distorting, which may have lowered this surface energy by up to 0.06 J/m².", "Another cut of this face gives 1.22 J/m².", "The remaining notes are on the crystal's structure and ground state.", "The crystal lies 37 meV per atom above another structure of this formula, one built by analogy in space group Pnma."]}, "run_times": {"this_property": ["The learned potential PET-OMat, first guess at the structure, which DFT may not use (8 atoms): 10 s on 4 vCPUs (Intel Xeon).", "The learned potential PET-OMat, screening and relaxations of candidate slabs, 4 runs (at most 112 atoms): from 42 s (1 face) to 4.9 min (12 faces) on 16 vCPUs (AMD EPYC), summing to 8.3 min.", "Our DFT code, r²SCAN relaxation in a fixed cell, 5 runs (cell with vacuum): from 51 s (32 atoms, 50 k-points, 5 steps) to 1.9 min (64 atoms, 15 k-points, 5 steps) on 16 vCPUs (AMD EPYC), summing to 6.7 min.", "Our DFT code, r²SCAN single point, 8 runs: from 45 s (16 atoms, 768 k-points) to 2.5 min (64 atoms, 32 k-points, cell with vacuum) on 16 vCPUs, summing to 11 min.", "Our DFT code, r²SCAN single point, 2 runs (8 atoms): 78 s (1,440 k-points) and 81 s (1,620 k-points) on 4 vCPUs (AMD EPYC).", "Together these used 7.2 vCPU-hours.", "These runs were for 5 cuts of its faces together."]}}